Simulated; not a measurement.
{"formula": "Nb5Co4P4", "space_group": "I4/m", "property": "electric field gradients and quadrupole couplings", "method": {"name": "r²SCAN", "program": "dft", "known_error": "In our tests on 74 crystals, none a known magnet or with a U, 83 quadrupole couplings lay typically 10% from the measured ones, but small ones can be far off, and in four salts with nearly degenerate d orbitals Fe's Mössbauer splittings were mostly 1.6 to 3 times too large."}, "notes": ["The gradients are for atoms at rest. Vzz is the tensor's principal value of largest size. A coupling is the size of eQVzz/h, for the isotope's tabulated quadrupole moment Q (Stone, IAEA, INDC(NDS)-0833, 2021). A site's number counts its element's sites in the structure's order.", "The gradients are those of the magnetic state, whose order, uneven filling of the orbitals or slight distortion can give a site a gradient or an asymmetry that the structure's symmetry forbids. Where it makes a site's atoms differ, the largest is given. An NQR line leaves out the hyperfine field of that order, which would split it.", "The remaining notes are on the crystal's structure and ground state.", "r²SCAN can give a metal moments that are too large, or that the real one lacks, and can choose the wrong order."], "caution": "Some of these results are doubtful; see the notes after them.", "structure": {"cell": {"a": 9.894, "c": 3.519}, "sites": [["Nb", "2a", 0, 0, 0], ["Nb", "8h", 0.3033, 0.3695, 0], ["Co", "8h", 0.1036, 0.5769, 0], ["P", "8h", 0.0565, 0.2607, 0]], "relaxed_in": "r²SCAN", "starting_structure": "a guess, made by putting other elements into another crystal's structure, and relaxing or resizing it with learned potentials"}, "values": {"sites": {"Nb1": {"Vzz_1e21_V_per_m2": -3.39, "asymmetry": 0.0, "Vzz_axis": "along c", "isotope": "93Nb", "quadrupole_coupling_size_MHz": 26.2, "highest_NQR_line_MHz": 4.37}, "Nb2": {"Vzz_1e21_V_per_m2": -3.65, "asymmetry": 0.55, "Vzz_axis": "at right angles to c (towards a neighbouring P)", "isotope": "93Nb", "quadrupole_coupling_size_MHz": 28.2, "highest_NQR_line_MHz": 4.59}, "Co": {"Vzz_1e21_V_per_m2": -1.83, "asymmetry": 0.69, "isotope": "59Co", "quadrupole_coupling_size_MHz": 18.6, "highest_NQR_line_MHz": 3.78}, "P": {"Vzz_1e21_V_per_m2": -1.16, "asymmetry": 0.68}}}, "ground_state": {"method": "r²SCAN", "program": "dft", "energy_above_hull_meV_per_atom": 0, "magnetic_order": "ferromagnetic", "kind_of_order_is_decided_in_this_method": false}, "notes_on_the_results": {"notes": ["By Löwdin's projections, Nb1's d orbitals hold 4.38 electrons, and dxy + dx²−y² − (dxz + dyz)/2 − dz² is −0.02, with z along the axis of Vzz; Nb2's d orbitals hold 4.47 electrons, and dxy + dx²−y² − (dxz + dyz)/2 − dz² is −0.10, with z along the axis of Vzz. These counts move charge from anions to cations, so they compare only between sites with like neighbours, and to about 0.03 electron. A positive imbalance makes Vzz more positive, but uneven p orbitals, which aren't counted, often outweigh it.", "At Co and P, a coarser mesh of k-points may change the gradient by up to a quarter, or by 0.04 × 10²¹ V/m² where it is small.", "The remaining notes are on the crystal's structure and ground state.", "The magnetic order is undecided, since the lowest states are too close to rank with confidence."]}, "run_times": {"this_property": ["r²SCAN single point with electric field gradients, 2 runs (13 atoms, spin-polarised): 42 s (648 k-points) and 67 s (1,296 k-points) on 16 vCPUs (AMD EPYC).", "r²SCAN single point (13 atoms, 648 k-points, spin-polarised): 50 s on 16 vCPUs (AMD EPYC).", "Together these used 42 vCPU-minutes."]}}